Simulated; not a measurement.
{"formula": "SrSnS3", "space_group": "Cmcm", "property": "lattice thermal conductivity", "of": {"temperature_K": 300}, "method": {"name": "the phonons' Boltzmann equation with three-phonon, four-phonon and isotope scattering, and wave-like tunnelling between branches, on forces from r²SCAN", "program": "The DFT code, phono3py 4.13 and FourPhonon 1.3, with our own scripts for the force constants", "known_error": "In our test of r²SCAN near 300 K on 44 crystals that are bonded in three dimensions, it lay typically 13% above single crystals' measured values and 50% above polycrystals', and one in ten was off by a factor of 2."}, "notes": ["The crystal is taken as perfectly ordered, and any mixing of its elements on one kind of site, as in a solid solution, would usually lower the conductivity, and greatly if their masses differ widely.", "The conductivity is a mean over directions, for the perfect lattice as it is at 0 K, whether or not that survives to this temperature.", "The force constants were fitted to the forces in 128 randomly displaced supercells, with Born charges found by perturbation theory with r²SCAN.", "The strongest bonds set the cubic forces' share, which says little of a loosely held atom.", "The carriers' medians are weighted by the heat that each mode carries, and that of the free path needn't be the product of the other two. These medians follow whichever modes still carry the heat, so more scattering can raise them.", "The carriers' speed along a direction is only its part that way, and the figures that name no direction are of the mean.", "Branches are counted from the lowest at each wavevector.", "The phonons' mesh has 1,050 wavevectors, and a listed mode's share of the heat is that of all its equivalent wavevectors together. The modes nearest Γ also stand for the longer waves that the mesh misses, so their shares, and those of the lowest frequencies, depend on the mesh.", "Tunnelling between branches is in the conductivity, and is left out of the shares of the heat and of the medians.", "An element's sites are numbered in the order in which the structure lists them.", "Wavevectors q are in the reciprocal axes of the conventional cell. After ≡ comes the shortest equivalent one.", "The values leave out spin–orbit coupling."], "caution": "The crystal's structure or ground state is in some doubt; see the notes after the results.", "structure": {"cell": {"a": 3.822, "b": 12.691, "c": 9.529}, "sites": [["Sr", "4c", 0, 0.2521, 0.25], ["Sn", "4a", 0, 0, 0], ["S", "4c", 0, 0.9288, 0.25], ["S", "8f", 0, 0.364, 0.5445]], "relaxed_in": "r²SCAN", "starting_structure": "a calculated one from the Alexandria database"}, "values": {"conductivity_W_per_m_K": 3.8, "conductivity_by_axis_W_per_m_K": {"a": 5.2, "b": 2.5, "c": 3.8}, "isotopically_pure_conductivity_W_per_m_K": 3.8, "conductivity_in_100_nm_grains_W_per_m_K": 2.6, "conductivity_by_axis_within_one_100_nm_grain_W_per_m_K": {"a": 3.7, "b": 1.5, "c": 2.6}, "frequency_below_which_heat_is_carried_in_100_nm_grains_cm-1": {"50%": 68, "90%": 162}, "percent_of_heat_by_the_lowest_three_branches_in_100_nm_grains": 51, "lattice_thermal_diffusivity_mm2_per_s": 2.3, "isochoric_heat_capacity_MJ_per_m3_K": 1.67, "heat_carriers": {"median_free_path_nm": 28, "median_speed_km_per_s": 2.6, "median_lifetime_ps": 10, "percent_of_heat_capacity_that_carries_half_the_heat": 1.1}, "heat_carriers_along_the_best_direction": {"median_speed_km_per_s": 2.1, "median_lifetime_ps": 7.4, "percent_of_heat_capacity_that_carries_half_the_heat": 1.2}, "heat_carriers_along_the_worst_direction": {"median_speed_km_per_s": 1.9, "median_lifetime_ps": 18, "percent_of_heat_capacity_that_carries_half_the_heat": 0.25}, "frequency_below_which_heat_is_carried_cm-1": {"50%": 51, "90%": 142}, "percent_of_heat_by_frequency_cm-1": {"0 to 20": 9, "20 to 40": 30, "40 to 60": 19, "60 to 80": 13, "80 to 100": 8, "100 to 120": 6, "120 to 140": 4, "140 to 160": 3, "160 to 180": 2, "180 to 200": 1, "over 200": 4}, "percent_of_heat_by_branch": {"1": 21, "2": 21, "3": 24, "4": 4, "5": 2, "6": 2, "7 to 30": 27}, "modes_that_carry_the_most_heat": [{"branch": 3, "at": "q = (0, 1/5, 0)", "equivalent_wavevectors": 2, "frequency_cm-1": 22, "speed_km_per_s": 4.2, "lifetime_ps": 98, "percent_of_heat": 3.0}, {"branch": 3, "at": "q = (1/15, 0, 0)", "equivalent_wavevectors": 2, "frequency_cm-1": 32, "speed_km_per_s": 5.4, "lifetime_ps": 46, "percent_of_heat": 2.6}, {"branch": 3, "at": "q = (0, 0, 1/7)", "equivalent_wavevectors": 2, "frequency_cm-1": 27, "speed_km_per_s": 5.2, "lifetime_ps": 56, "percent_of_heat": 2.4}, {"branch": 3, "at": "q = (1/15, 0, 1/7)", "equivalent_wavevectors": 4, "frequency_cm-1": 39, "speed_km_per_s": 5.0, "lifetime_ps": 29, "percent_of_heat": 2.2}, {"branch": 1, "at": "q = (1/15, 1/5, 0)", "equivalent_wavevectors": 4, "frequency_cm-1": 22, "speed_km_per_s": 2.6, "lifetime_ps": 86, "percent_of_heat": 1.9}, {"branch": 3, "at": "q = (1/15, 1/5, 1/7)", "equivalent_wavevectors": 8, "frequency_cm-1": 46, "speed_km_per_s": 4.7, "lifetime_ps": 15, "percent_of_heat": 1.7}, {"branch": 2, "at": "q = (1/15, 0, 0)", "equivalent_wavevectors": 2, "frequency_cm-1": 16, "speed_km_per_s": 2.8, "lifetime_ps": 120, "percent_of_heat": 1.7}, {"branch": 3, "at": "q = (0, 1/5, 1/7)", "equivalent_wavevectors": 4, "frequency_cm-1": 37, "speed_km_per_s": 5.0, "lifetime_ps": 24, "percent_of_heat": 1.7}], "heat_capacity_weighted_anharmonic_linewidth_percent_of_frequency": 2.8, "cubic_forces_at_classical_thermal_displacements_percent_of_harmonic": 19, "four_phonon_percent_of_heat_carrying_phonons_scattering": 6, "tunnelling_percent_of_conductivity": 5}, "ground_state": {"method": "r²SCAN", "program": "dft", "energy_above_hull_meV_per_atom": 58, "magnetic_order": "none"}, "notes_on_the_results": {"notes": ["The conductivity would be 6% higher without four-phonon scattering, and 1% lower in the relaxation-time approximation.", "Our own correction for the longest sound waves, which phono3py's mesh samples poorly, gives 11% of the conductivity.", "The grains' walls are taken to scatter every phonon. The conductivity in grains includes 0.19 W/(m K) of tunnelling, which was calculated again with the walls' scattering added to the modes' widths. The values by axis within one grain include tunnelling.", "Tunnelling isn't calculated again for the mean values without four-phonon scattering and with one isotope of each element, but is held at 0.19 W/(m K).", "By the fitted force constants, the lowest optical mode at Γ is 62 cm⁻¹, moving the atoms mostly along a, with 43% of its kinetic energy on Sn, 29% on Sr and 27% on S (26% on S1); and the lowest mode of the waves that double the cell, at the zone-boundary point q = (1, 0, 0) ≡ (0, 1, 0), is 39 cm⁻¹, moving the atoms mostly along a, with 65% of its kinetic energy on Sn, 19% on S (11% on S2) and 16% on Sr. Under 40 cm⁻¹ the fit can be off by tens of cm⁻¹, and can hide a weak instability. A mode can be low because its atoms are heavy, so these shares needn't show which atom is held most loosely.", "A separate calculation of its harmonic spectrum, by frozen waves, found no imaginary mode at its own wavevectors.", "The remaining notes are on the crystal's structure and ground state.", "Another structure of this formula, one from the Materials Project in space group Pnma, lies 54 meV per atom below the crystal.", "At its size, the gap in r²SCAN is typically 20 to 40% too narrow, by our tests, and can be under half the real one."]}, "run_times": {"this_property": ["Drawing of randomly displaced supercells: 1 s on 4 vCPUs (AMD EPYC).", "r²SCAN single point, 102 runs: from 4 s (40 atoms, 2×2×2 k-mesh) to 61 s (50 atoms, 24 k-points) on 16 vCPUs, summing to 20 min.", "r²SCAN single point, 30 runs (30 atoms): from 19 s (2×2×2 k-mesh) to 39 s (12 k-points) on 4 vCPUs (Intel Xeon), summing to 13 min.", "r²SCAN DFPT permittivity and Born charges with their ground state (10 atoms, 160 k-points, further k-points of its own for the field's response): 34 s on 16 vCPUs (AMD EPYC).", "phono3py and FourPhonon, phonon Boltzmann transport with three-phonon scattering and randomly sampled four-phonon processes, after a fit of force constants to given forces (10 atoms, 1,050 three-phonon q-points): 4.3 min on 16 vCPUs (AMD EPYC).", "Together these used 7.6 vCPU-hours."]}}